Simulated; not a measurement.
{"formula": "La3InO3", "space_group": "C2/m", "property": "relaxed structure and formation energy", "method": {"name": "r²SCAN", "program": "dft", "known_error": "On oxides and halides in our tests, it missed measured formation enthalpies by 0.07 eV per atom and volumes by 1% on average. Its competing phases and elements may have used any of our builds. Put on one zero, their energies agreed within 0.13 meV per atom in nine of ten, but about one magnetic run in fifty ended in another state."}, "notes": ["A learned potential took the relaxation's first steps, and DFT finished it. No distortion of lower symmetry was looked for, except any that an order of spins or orbitals brings, so the crystal may be unstable against one.", "The hull is built from a list of measured and predicted phases of these elements, in the same method. Most of those were relaxed by a learned potential and then loosely by DFT, which in a few left the potential's cell as it was.", "The states at the Fermi level are averaged over about 0.1 eV.", "A label such as La1 counts that element's sites, in the structure's order.", "The formation energy is relative to double hcp La, tetragonal In and O₂ molecules.", "Our list of phases has no other structure of this formula, so none was compared."], "structure": {"cell": {"a": 14.903, "b": 4.02, "c": 12.625, "beta": 122.76}, "sites": [["La", "4i", 0.1257, 0, 0.3953], ["La", "4i", 0.1254, 0, 0.9328], ["La", "4i", 0.3467, 0, 0.3012], ["In", "4i", 0.4038, 0, 0.852], ["O", "4i", 0.0617, 0, 0.6829], ["O", "4i", 0.3068, 0, 0.0979], ["O", "4i", 0.3264, 0, 0.4843]], "relaxed_in": "r²SCAN", "before_relaxation": {"source": "a guess, made by putting other elements into another crystal's structure, and relaxing or resizing it with learned potentials", "space_group": "C2/m", "cell": {"a": 14.692, "b": 3.976, "c": 12.63, "beta": 122.06}, "sites": [["La", "4i", 0.1245, 0, 0.3948], ["La", "4i", 0.1245, 0, 0.9336], ["La", "4i", 0.3419, 0, 0.2989], ["In", "4i", 0.4008, 0, 0.8514], ["O", "4i", 0.0638, 0, 0.6922], ["O", "4i", 0.3066, 0, 0.098], ["O", "4i", 0.3273, 0, 0.4836]]}}, "values": {"formation_energy_eV_per_atom": -2.812, "energy_above_hull_meV_per_atom": 7, "cohesive_energy_eV_per_atom": 6.06, "band_gap_eV": 0.0, "states_at_fermi_level_per_eV_per_atom": 0.16, "unenhanced_sommerfeld_coefficient_mJ_per_K2_per_mol_of_atoms": 0.38, "density_g_per_cm3": 6.05, "volume_Å3_per_atom": 22.72, "magnetic_order": "none", "dimensions_of_bonding": 3, "is_polar": false, "nearest_neighbours_Å": {"La–O": 2.3, "In–In": 3.25}, "neighbours": {"La1": "4 O (2 at 2.38, 1 at 2.41 and 1 at 2.56 Å), 2 In at 3.54 Å and 3 La (2 at 3.76 and 1 at 3.79 Å)", "La2": "4 O (1 at 2.36, 2 at 2.37 and 1 at 2.76 Å), 4 In (2 at 3.51 and 2 at 3.59 Å) and 5 La (2 at 3.73, 2 at 3.78 and 1 at 3.79 Å)", "La3": "4 O (1 at 2.30, 2 at 2.38 and 1 at 2.49 Å) and 2 In at 3.73 Å [LaO₄, with angles of 83, 106, 116 and 162°]", "In": "1 In at 3.25 Å and 8 La at 3.51 to 3.73 Å", "O1": "4 La (2 at 2.38, 1 at 2.41 and 1 at 2.76 Å)", "O2": "4 La (1 at 2.30, 1 at 2.36 and 2 at 2.37 Å)", "O3": "4 La (2 at 2.38, 1 at 2.49 and 1 at 2.56 Å)"}, "lowest_mixture_of_other_formulas": [{"formula": "La2O3", "space_group": "P-3m1", "share_of_atoms": 0.714, "formation_energy_eV_per_atom": -3.683, "structure_is_from": "the Materials Project"}, {"formula": "LaIn", "space_group": "I4/mmm", "share_of_atoms": 0.286, "formation_energy_eV_per_atom": -0.66, "structure_is_from": "our own calculations"}], "energy_above_that_mixture_meV_per_atom": 7}, "notes_on_the_results": {"notes": ["Through their 4 O, La1 and La3 each share edges with 2 La, and corners with 8 La (La–O–La 94 to 121°). Through its 4 O, La2 shares edges with 4 La, and corners with 4 La (La–O–La 94 to 118°). That count leaves out In.", "No lower state came from starting with parallel spins.", "Its electrons could fill whole bands, but these overlap the next by at least 1.24 eV."]}, "run_times": {"relaxation_and_ground_state": ["The learned potential PET-MAD, first guess at the structure, which DFT may not use (14 atoms): 13 s on 4 vCPUs (AMD EPYC).", "r²SCAN single point, 2 runs (14 atoms): 17 s (108 k-points, light settings) and 24 s (36 k-points, spin-polarised) on 4 vCPUs (AMD EPYC).", "r²SCAN single point, 3 runs (14 atoms): from 10 s to 15 s (both of those: 108 k-points, spin-polarised, light settings) on 16 vCPUs (AMD EPYC), summing to 39 s.", "r²SCAN relaxation (14 atoms, 135 k-points, 8 steps): 18 s on 16 vCPUs (AMD EPYC).", "r²SCAN single point with band energies (14 atoms, 144 k-points, bands at 232 k-points): 23 s on 16 vCPUs (AMD EPYC).", "Together these used 25 vCPU-minutes."]}}